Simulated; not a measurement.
{"fragment": "SiN", "formula": "SiN", "face": "NiAl(110)", "about": "Part of a survey of atoms and small clusters of C, B, Si and P, some with N or O, which a precursor or co-reactant might leave in the thermal atomic layer deposition of NiAl on itself. The slab was cut from the crystal at rev-vdW-DF2's lattice (a = 2.881 Å), and is 6.2 Å thick, with its lowest 50% of atoms held and Al and Ni outermost. In rev-vdW-DF2 it had the lowest surface energy of 8 endings of 5 low-index faces that aren't polar, each in its smallest cell, at chemical potentials midway between those of the film's equilibria with its two neighbouring solids. In rev-vdW-DF2's tests of this slab with Cl, CO and an adatom, a finer k-mesh than the energies' moved an energy of adsorption by up to 0.02 eV (1.2%), a wider cell (where the site was the same) by 0.01 eV (1.1%), and more held layers by 0.04 eV (2.9%), where the percentages are of those energies' mean size.", "method": "Plane-wave PAW DFT. rev-vdW-DF2 made the structures and vibrations, from starts that learned potentials proposed, and r²SCAN+rVV10, optB88-vdW and RPBE are single points on those structures. optB88-vdW is close kin to rev-vdW-DF2, so their agreement shows little, and RPBE has no dispersion, so it binds large fragments too weakly. A star marks what is adsorbed. Each fragment is alone in its cell on a clean face, where a film that grows is crowded and rough. Energies are electronic, with no zero-point energy unless they say so. The slab is Al32Ni32, with its lowest 32 atoms held, in a cell of 0.94 nm² by 22.5 Å, with a dipole correction. Its k-mesh is 2×2 shifted for structures and 3×3 for energies, which are extrapolated from a Gaussian smearing of 0.2 eV. Each energy had a search for lower electronic states. rev-vdW-DF2's also tested for a magnet, and the other methods have spin only where it found one. Free molecules and solids were relaxed in rev-vdW-DF2 too, in cells and meshes of their own, and each method has one cutoff for them and the slab. Atoms count as bonded within 1.22 times the sum of their covalent radii plus 0.1 Å, and hollows of different stacking aren't told apart. Wavenumbers are with the slab held still, so by the reduced mass the stretch of a bond to one of its atoms is too low, by up to about half where that atom is much the lighter.", "search": "The learned potential PET-MAD relaxed 40 starts, which were made by docking it at random sites. It then tried 16 changes to the lowest. Another learned potential relaxed 48 more starts. DFT relaxed 3 of the proposed structures.", "known_errors": ["Against 9 binding energies of H, O and small molecules on Ru, Rh and Ir, derived from measurements, the mean absolute error was 0.33 eV (29% of the mean size) in rev-vdW-DF2, 0.49 (43%) in r²SCAN+rVV10, 0.33 (29%) in optB88-vdW and 0.29 (25%) in RPBE. In rev-vdW-DF2, all of them were too strong. RPBE's error is mostly that of NH₃ and two alkanes, which it binds too weakly or not at all. In rev-vdW-DF2, 7 differences between them of over 0.2 eV (0.61 on average) were 25% off, and 100% had the right sign. So rev-vdW-DF2 missed our pass mark (0.2 eV and 25%, with differences under 50% off and 85% right in sign). Trends between faces are barely tested. No measured case had a halogen, a precursor or a large ligand, or was on Mo or a compound.", "No measured case had B, Si, P, a bare cluster or a C–C scission, and the error in an energy of formation grows with each atom.", "A random 75 early fragments were searched again, about three times as hard and from another seed. In rev-vdW-DF2 that found a state over 0.1 eV lower (3% of a mean formation energy) in 6 of them, by at most 0.8 eV. The larger ones among them had had about 50 to 65 starts on PET-MAD, where later ones have 112."], "formation_energy_eV": {"reaction": "NH3(g) + SiH4(g) → SiN* + 3.5 H2(g)", "rev-vdW-DF2": 0.05, "r²SCAN+rVV10": 0.17, "optB88-vdW": 0.03, "RPBE": 0.78, "range": "0.75 eV, 291% of their mean size (0.14 eV without RPBE)", "signs": "too near zero to tell"}, "in_rev-vdW-DF2": {"bonded": "N to 2 Al and 1 Ni; Si to 2 Al and 2 Ni", "bonds_to_the_slab_Å": {"N1–Al(s)": [1.93, 1.96], "N1–Ni(s)": [2.01], "Si2–Ni(s)": [2.37, 2.41], "Si2–Al(s)": [2.65, 2.87]}, "own_bonds_Å": {"N1–Si2": 1.75}, "bader_charge_e": -1.28, "bader_charges_e": {"N1": -2.11, "Si2": 0.83}, "work_function_eV": {"clean": 4.89, "with_it": 4.84}, "d_band_centre_of_the_bonded_atoms_when_clean_eV": -1.53, "largest_move_of_a_slab_atom_Å": 0.22, "wavenumbers_cm-1": "166 194 265 365 415 746", "poses_and_their_eV_above_it_on_the_structures_mesh": [["N to 2 Al and 1 Ni; Si to 2 Al and 2 Ni", 0.0], ["N to 1 Al and 2 Ni; Si to 1 Al and 2 Ni", 0.17], ["N to 1 Al and 2 Ni; Si to 2 Al and 1 Ni", 0.56]], "structure_Å": "N1 0.00 0.00 1.14; Si2 -0.22 1.64 1.71; Al(s) 1.47 0.56 -0.03; Al(s) -0.27 -1.65 0.18; Ni(s) -1.32 0.70 -0.21; Al(s) -2.04 3.05 0.00; Ni(s) 0.55 2.99 -0.07"}, "run_times": ["a search for a fragment's poses with the learned potential PET-MAD (66 atoms): 127 s on 16 vCPUs (Intel Xeon).", "relaxations with a learned potential, and not DFT (66 atoms): 5 s on one shared H100.", "rev-vdW-DF2 relaxation of a slab, 4 runs (64 to 66 atoms): 23 to 60 s each on 16 vCPUs (AMD EPYC, Intel Xeon).", "rev-vdW-DF2 single point on a slab, with a search for lower electronic states, 3 runs (64 to 66 atoms): 11 to 328 s each on 16 vCPUs (AMD EPYC, Intel Xeon).", "r²SCAN+rVV10 single point on a slab, with a search for lower electronic states, 2 runs (64 to 66 atoms): 71 to 99 s each on 16 vCPUs (AMD EPYC).", "optB88-vdW single point on a slab, with a search for lower electronic states, 2 runs (64 to 66 atoms): 18 to 29 s each on 16 vCPUs (AMD EPYC).", "RPBE single point on a slab, with a search for lower electronic states, 2 runs (64 to 66 atoms): 17 to 53 s each on 16 vCPUs (AMD EPYC, Intel Xeon).", "rev-vdW-DF2 force constants of an adsorbate by finite differences in the DFT code (66 atoms): 178 s on 16 vCPUs (Intel Xeon)."]}